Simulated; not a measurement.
{"subject": "Diffusion of one H adatom on bare β-Mo₂N(001)", "series": ["Adatoms on bare β-Mo₂N(001), in which the adatom changes", "H adatoms on bare faces of compounds and semiconductors, in which the substrate changes"], "substrate": "The cell has Mo₆₄N₃₂ and one adatom, in 12.01 × 12.01 Å at 90°, and is 21.9 Å high. The slab was cut from the bulk crystal, with 4 atomic layers. The lowest 2 are held at the bulk's places. The best arrangements from annealing with the learned potential PET-MAD-S were at most 0.01 eV lower in DFT. Its lattice constants are r²SCAN+rVV10's. In r²SCAN+rVV10 this slab is slightly lower with weak magnetic moments, which may be an artefact of the functional. The clean slab was relaxed in each semilocal method, also from one random shake, which found nothing lower by over 0.02 eV.", "method": {"rev-vdW-DF2": "Plane-wave PAW in the DFT code, with a cutoff of 510 eV (the middle of a smooth one), 3 × 3 k-points centred on Γ, Gaussian smearing of 0.15 eV extrapolated to zero, and a dipole correction. Sites and saddles were run without spin, unless a test of each found a lower magnetic state. Each site and saddle is converged to 0.03 eV/Å on DFT's own forces, and each saddle's DFT curvature along its path is negative or nearly zero, unless a doubt says otherwise. Forces had an SCF tolerance of 1e-6 eV an atom, which is looser than the default. Each energy had the default, and the program's search for lower electronic states. In a magnetic slab that search keeps the order of the slab's moments.", "r²SCAN+rVV10": "Converged in the same way in the same cell, with a cutoff of 510 eV. Its points began at rev-vdW-DF2's, and it had no search of its own for other sites or paths.", "RPBE": "Converged in the same way in the same cell, with a cutoff of 510 eV. Its points began at rev-vdW-DF2's, and it had no search of its own for other sites or paths.", "search": "The learned potential PET-MAD-S v1.6.0 and then PET-OMAD-S v1.0.0, corrected to this case's 25 rev-vdW-DF2 points, proposed the structures. From 9 unlike places it found 4 sites and traced 3 paths between sites. Exchange with the surface's atoms isn't covered. Every energy here is DFT's, but which sites a saddle joins, and the stability of each point in other directions, rest on that corrected potential.", "left_out": "The energies have no zero-point or thermal part, and no spin–orbit coupling. The cell is neutral, and the surface has no defects but those named."}, "known_errors": ["Against 87 measured barriers on flat faces, mostly of metals, r²SCAN+rVV10's median error is 26% (0.08 eV), more often too high than too low, which misses our mark of 20%. Between cases that share an adatom or a substrate and differ by over 0.1 eV, it has the right order in 169 of 186 pairs, with a mean error of 47% of the mean difference. The measurements have errors too, and those of different laboratories sometimes differ severalfold. Only 9 of them aren't on metals (Ge(001), Si(001), TiO2(110), graphene), and there the median error is 31% (0.09 eV), or 26% in PBEsol.", "Against 26 measured adsorption energies of metal atoms, nearly all on metals, r²SCAN+rVV10's median error is 26% (0.53 eV; always guessing the measured median gives 15%), and it binds too strongly in 21. That misses our mark of 10%.", "A harder search from other starts, begun on another potential, was made for 19 random cases of this sort (4 slower ones, on the less symmetric faces above all, had not ended, and may do worse). It changed 1 of 18 barriers by over 0.03 eV (+0.12 eV), and 3 more had a value in only one of the searches. Rearranged structures are only met by chance, and it met one over 0.1 eV below the usual search's lowest in 4 of those cases. In one its lowest site was 0.1 eV (3%) lower.", "Thicker or wider slabs of this sort weren't tried with an adatom."], "meanings": "An adsorption energy is from the clean slab and the free atom, and is negative where the atom binds. A barrier for hopping is the highest saddle on the lowest route that was found from the adatom's lowest site to a copy of it, less that site's energy. A structure counts as rearranged, and not as a site, if an atom of the slab has left its place, or if the adatom lies over 2 Å below where it would touch the slab from above (by covalent radii).", "doubts": ["Some of these results are doubtful; see the notes after them."], "energies_eV": {"barrier for hopping, in the easiest direction": {"rev-vdW-DF2": 0.318, "r²SCAN+rVV10": 0.267, "RPBE": 0.296}, "barrier for hopping, in any other direction": {"rev-vdW-DF2": 0.352, "r²SCAN+rVV10": 0.288, "RPBE": 0.305}, "adsorption energy": {"rev-vdW-DF2": -2.899, "r²SCAN+rVV10": -2.823, "RPBE": -2.578}}, "agreement_between_methods": ["The barrier for hopping spans 0.051 eV among these 3 methods, or 17% of their mean size.", "The adsorption energy spans 0.321 eV among these 3 methods, or 12% of their mean size.", "They agree on the sign of each energy that more than one of them gives."], "rates_per_second": {"about": "At 25, 100, 250 and 400 °C, for crossing one copy of that saddle from the site that its barrier counts from, by transition-state theory with no tunnelling or recrossing. Every method takes rev-vdW-DF2's prefactors, which treat the adatom alone, on a held slab, as a quantum harmonic oscillator. The prefactors haven't been checked against measurements, and an error of 0.1 eV in a barrier changes a rate 49-fold at 25 °C and 5.6-fold at 400 °C.", "hopping, in the easiest direction": {"prefactor": "1.2e13, 1.3e13, 1.5e13, 1.6e13 (from vibrations of 19.4, 20.3 and 23.2 THz at the site, and 11.3 and 44.6 THz across the saddle)", "rev-vdW-DF2": "4.9e7, 6.5e8, 1.3e10, 6.5e10", "r²SCAN+rVV10": "3.6e8, 3.2e9, 3.9e10, 1.6e11", "RPBE": "1.2e8, 1.3e9, 2.1e10, 9.5e10", "fastest_over_slowest": "7.3, 4.9, 3.1, 2.4"}, "hopping, in any other direction": {"prefactor": "6.6e12, 7.9e12, 9.6e12, 1.1e13 (from vibrations of 19.4, 20.3 and 23.2 THz at the site, and 14.6 and 47.3 THz across the saddle)", "rev-vdW-DF2": "7.4e6, 1.4e8, 3.9e9, 2.5e10", "r²SCAN+rVV10": "9.0e7, 1.0e9, 1.6e10, 7.5e10", "RPBE": "4.6e7, 6.0e8, 1.1e10, 5.6e10", "fastest_over_slowest": "12, 7.3, 4.1, 3"}}, "routes_in_rev-vdW-DF2": {"barrier for hopping, in the easiest direction": "On the corrected potential the route has 2 moves, of 2.5 and 2.5 Å, and advances by (-3.0, -3.0) Å.", "barrier for hopping, in any other direction": "On the corrected potential the route has 2 moves, of 2.6 and 2.6 Å, and advances by (-3.0, 3.0) Å."}, "sites_and_saddles_in_rev-vdW-DF2": {"lowest site": {"nearest_neighbours_A": "3 Mo at 2.11, 1 Mo at 2.15, 1 Mo at 2.16", "height_over_the_clean_slab's_outermost_atom_A": 0.01, "most_displaced_atom_of_the_slab": "Mo, by 0.04 Å", "adatom's_Bader_charge_e": -0.43, "adatom's_Hirshfeld_moment_muB": 0.0, "change_in_the_work_function_eV": 0.0, "atoms_around_the_adatom_A": "H 0.00 0.00 0.00; Mo -1.48 1.48 -0.30; Mo 1.48 -1.48 -0.30; Mo 0.00 0.00 -2.11; Mo -1.50 -1.50 -0.37; Mo 1.50 1.50 -0.37; N -3.02 0.00 -0.02; N 0.00 -3.03 -0.02; N 0.00 3.03 -0.02; N 3.03 0.00 -0.02; N -1.50 1.50 -2.30; N 1.51 -1.50 -2.30; Mo -3.00 0.00 -2.19; Mo 0.00 3.00 -2.19; Mo 0.00 -3.00 -2.19; Mo 3.00 0.00 -2.19"}, "saddle of the hop in the easiest direction": {"energy_over_the_lowest_site_eV": 0.318, "nearest_neighbours_A": "1 Mo at 1.80", "height_over_the_clean_slab's_outermost_atom_A": 1.15, "most_displaced_atom_of_the_slab": "Mo, by 0.13 Å", "adatom's_Bader_charge_e": -0.38, "adatom's_Hirshfeld_moment_muB": 0.0, "change_in_the_work_function_eV": 0.09, "adatom's_rough_share_of_the_motion_along_the_path": 0.95, "atoms_around_the_adatom_A": "H 0.00 0.00 0.00; Mo 0.79 0.65 -1.47; Mo -2.10 0.72 -1.43; N -0.63 2.28 -1.21; N 2.42 -0.78 -1.19; Mo 0.89 -2.27 -1.44; Mo -0.60 -0.75 -3.22; Mo -2.14 -2.29 -1.55; N -3.62 -0.77 -1.15; N -0.62 -3.77 -1.15; Mo -0.61 2.24 -3.36; N -2.12 0.73 -3.44; Mo 0.89 3.74 -1.45; Mo 2.39 -0.76 -3.35"}, "saddle of the hop in another direction": {"energy_over_the_lowest_site_eV": 0.352, "nearest_neighbours_A": "1 Mo at 1.78", "height_over_the_clean_slab's_outermost_atom_A": 1.36, "most_displaced_atom_of_the_slab": "Mo, by 0.11 Å", "adatom's_Bader_charge_e": -0.39, "adatom's_Hirshfeld_moment_muB": 0.0, "change_in_the_work_function_eV": 0.13, "adatom's_rough_share_of_the_motion_along_the_path": 0.97, "atoms_around_the_adatom_A": "H 0.00 0.00 0.00; Mo -0.58 0.58 -1.58; N -2.17 -0.86 -1.42; N 0.86 2.17 -1.42; Mo -0.64 -2.36 -1.73; Mo 2.36 0.65 -1.73; Mo 0.86 -0.86 -3.42; Mo 2.38 -2.38 -1.65; N -0.65 0.65 -3.69; Mo -3.65 0.64 -1.74; Mo -0.64 3.65 -1.74; N 0.85 -3.86 -1.35; N 3.86 -0.85 -1.35"}, "other site 1": {"energy_over_the_lowest_site_eV": 0.21, "nearest_neighbours_A": "1 Mo at 1.74", "height_over_the_clean_slab's_outermost_atom_A": 1.4, "most_displaced_atom_of_the_slab": "N, by 0.06 Å", "adatom's_Bader_charge_e": -0.35, "adatom's_Hirshfeld_moment_muB": 0.0, "change_in_the_work_function_eV": 0.14, "atoms_around_the_adatom_A": "H 0.00 0.00 0.00; Mo 0.00 0.00 -1.74; N -1.52 1.52 -1.46; N 1.52 -1.52 -1.46; Mo -0.01 3.02 -1.70; Mo -3.02 0.01 -1.70; Mo 3.02 -0.01 -1.70; Mo 0.01 -3.02 -1.70; Mo 1.51 1.51 -3.47; Mo -1.51 -1.51 -3.47; Mo -1.51 1.51 -3.61; Mo 1.51 -1.51 -3.61"}}, "clean_surface": {"work_function_eV": {"rev-vdW-DF2": 4.14, "r²SCAN+rVV10": 3.77, "RPBE": 3.64}, "top_layer's_d_band_centre_from_the_Fermi_level_eV": {"rev-vdW-DF2": {"Mo": -0.27}}, "largest_Hirshfeld_moment_of_an_atom_muB": {"rev-vdW-DF2": 0.0, "r²SCAN+rVV10": 0.51, "RPBE": 0.0}}, "free_atom": {"moment_muB": {"rev-vdW-DF2": 1.0, "r²SCAN+rVV10": 1.0, "RPBE": 1.0}}, "notes_on_the_results": {"doubts": ["The clean slab is magnetic in r²SCAN+rVV10 (up to 0.51 μB on an atom), but not in rev-vdW-DF2 and RPBE. That magnetism may be an error of the functional, which its values then carry."]}, "run_times": ["r²SCAN+rVV10 relaxation of a clean slab (96 atoms): 3,805 s on 16 vCPUs (AMD EPYC).", "rev-vdW-DF2 relaxation of a clean slab, 2 runs (96 atoms): 217 to 707 s each on 16 vCPUs (AMD EPYC).", "search for sites and paths on the learned potential PET-MAD-S v1.6.0 (97 atoms): 250 s on 8 vCPUs (AMD EPYC).", "rev-vdW-DF2 single points that steer the search in the DFT code, 4 runs (97 atoms): 113 to 746 s each on 16 vCPUs (AMD EPYC, Intel Xeon, Intel Xeon 6975P-C).", "search for sites and paths on the learned potential PET-OMAD-S v1.0.0, corrected to the DFT points so far, 3 runs (97 atoms): 192 to 503 s each on 8 vCPUs (AMD EPYC).", "rev-vdW-DF2 points that settle a minimum, and its search for lower states, in the DFT code, 2 runs (97 atoms): 423 to 602 s each on 16 vCPUs (AMD EPYC).", "rev-vdW-DF2 points that settle a saddle, and its search for lower states, in the DFT code, 2 runs (97 atoms): 938 to 1,067 s each on 16 vCPUs (Intel Xeon).", "rev-vdW-DF2 single point of a clean slab, with the search for lower states, in the DFT code (96 atoms): 525 s on 16 vCPUs (AMD EPYC).", "rev-vdW-DF2 states of a free atom in the DFT code (1 atoms): 23 s on 8 vCPUs (AMD EPYC).", "rev-vdW-DF2 single points for the adatom's vibrations in the DFT code, 3 runs (97 atoms): 254 to 462 s each on 16 vCPUs (AMD EPYC, Intel Xeon, Intel Xeon 6975P-C).", "r²SCAN+rVV10 single point of a clean slab, with the search for lower states, in the DFT code (96 atoms): 1,159 s on 16 vCPUs (AMD EPYC).", "r²SCAN+rVV10 states of a free atom in the DFT code (1 atoms): 43 s on 8 vCPUs (AMD EPYC).", "r²SCAN+rVV10 points that settle a minimum, and its search for lower states, in the DFT code, 2 runs (97 atoms): 1,410 to 1,471 s each on 32 vCPUs (AMD EPYC 9755).", "r²SCAN+rVV10 points that settle a saddle, and its search for lower states, in the DFT code, 2 runs (97 atoms): 1,390 to 1,696 s each on 32 vCPUs (AMD EPYC 9755).", "RPBE relaxation of a clean slab, 2 runs (96 atoms): 234 to 774 s each on 16 vCPUs (AMD EPYC).", "RPBE single point of a clean slab, with the search for lower states, in the DFT code (96 atoms): 645 s on 16 vCPUs (AMD EPYC).", "RPBE states of a free atom in the DFT code (1 atoms): 10 s on 8 vCPUs (AMD EPYC).", "RPBE points that settle a minimum, and its search for lower states, in the DFT code, 2 runs (97 atoms): 734 to 807 s each on 16 vCPUs (Intel Xeon, Intel Xeon 6975P-C).", "RPBE points that settle a saddle, and its search for lower states, in the DFT code, 2 runs (97 atoms): 726 to 1,153 s each on 16 vCPUs (AMD EPYC, Intel Xeon)."]}